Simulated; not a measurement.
{"property": "core-level binding energies and their shifts (XPS)", "surface": "bare Co(0001)", "species": "HfCp2Cl2 (dichlorobis(cyclopentadienyl)hafnium), adsorbed whole. Its Hf is bonded to 2 Co of the surface; 2 of its Cl are each bonded to 3 Co of the surface.", "structure_from": "r²SCAN+rVV10 in our DFT code relaxed it, after a search with a learned potential. It's the lowest structure found in which the adsorbate stays whole, and its reactions, which may lead lower, weren't searched for. In that functional it lies at -1.62 eV from the clean slab and the free adsorbate.", "series": ["Core levels after adsorption of compounds of Hf on bare Co(0001), changing the ligands", "Core levels after adsorption of HfCp2Cl2 on the close-packed faces of bare metals, changing the metal", "Core levels after adsorption of HfCp2Cl2 on the metals, nitrides and oxides that meet in selective deposition, changing the surface"], "slab": "The slab was cut from the bulk crystal, with 4 atomic layers. The lowest 2 are held at the bulk's places. Here its cell has 64 Co, Hf, 10 C, 10 H and 2 Cl in all, on 0.84 nm², which makes 1.19 of the added species per nm².", "definition": "A binding energy is the energy that takes one electron out of that atom's core shell, with the other electrons relaxed and the nuclei held, as in the main line of an X-ray photoelectron spectrum (XPS). It counts from the Fermi level. For a shift from a gas, the clean face's work function is added. A shift is this line less the other, so that a positive one is a higher binding energy. Its initial-state part is the change in the depth of the shell's Kohn–Sham level without a hole, and its final-state part is the rest, which is negative where the hole is better screened. Satellites, multiplets and vibrations are left out.", "method": "Plane-wave PAW DFT in VASP 6.6.1, in r²SCAN, RPBE and PBEsol, all on that one structure, with a cutoff of 450 eV, real-space projectors, Gaussian smearing of 0.15 eV, a shifted 3×3 mesh, and the Coulomb kernel cut off across the vacuum. The PAW files are Co, Hf_sv_GW, C, H and Cl_GW. Each energy is the difference of two self-consistent total energies, with and without the hole (ΔSCF). The hole is spherical and has no spin, and the rest of the core is frozen. The runs are spin-polarised, with a free moment. The electron goes to the Fermi level. Our own classical correction, for a charge and its mirror image with the calculated dipole, takes out the repulsion of the hole's periodic images. Charges are Bader's, from critic2, and count the hole's own. They're only a rough guide to a shift, since a hole makes its atom's basin swell, and the border between two atoms of one element moves easily. So a species' gain of Bader electrons overstates what the hole draws from the slab, most of all where its atom is bonded to the surface. A bond here is a distance within about 0.4 Å of the sum of two covalent radii.", "scale": "The calculation gives only differences, so each functional is made to match one measured line of each element, which no shift depends on: Hf 4f7/2 at 14.2 eV from the Fermi level in hafnium (as given by the X-Ray Data Booklet); Cl 2p3/2 at 207.39 eV in HCl gas (as given by Beach, 1985); C 1s at 290.84 eV in CH4 gas (as given by Wang and Chong, 2025); Co 2p3/2 at 778.06 eV from the Fermi level in CoTe₂ (as given by Shelke et al., 2025).", "known_errors": "Our lab check was on faces of metals, clean and with atoms or small molecules. r²SCAN missed 19 measured shifts of the substrate's own top atoms by 0.07 eV on average, or 20% of their mean size (RPBE by 0.06 eV and PBEsol by 0.06 eV), and by 0.1 at most, and had the right sign in 15 of the 15 of 0.2 eV or more. It missed 34 binding energies by 0.20 eV on average, or 0.05% (RPBE by 0.26 eV and PBEsol by 0.27 eV), and by 0.7 at most. In a change of those from one species or surface to another it missed by 0.29 eV, or 23% of the changes' mean size. That met our own marks. It had no case like this one, with such a species on this sort of substrate, so these values' errors may be larger. A transition metal's own line in a compound is less sure: r²SCAN missed 6 measured shifts of Ti, Cr, Fe and Co between gases by 0.45 eV on average, or 18% (HSE06 by 0.30 eV). The scale of Hf and Co is set in a metallic crystal, and carries over to other materials less well. On such scales r²SCAN's binding energies of gases were off from measurements by -0.1 to +0.1 eV for Sn, -1.2 to -0.3 eV for Ti, -1.1 to -0.3 eV for Cr, +0.3 to +0.4 eV for Fe and +0.2 to +0.9 eV for Co (at most 0.3%), and no other element was tested. A distance between such a line and another element's has that error too, and shifts between like compounds should be surer. On the molecules by which we chose the PAW files, r²SCAN's shifts differed on average from those of all-electron PySCF, whose whole core relaxes, by 0.04 eV for Hf (2%; 3 molecules; 0.25 eV in the final-state part alone), 0.09 eV for Cl (3%; 7 molecules; 0.03 eV in the final-state part alone), 0.05 eV for C (1%; 10 molecules; 0.03 eV in the final-state part alone) and 0.04 eV for Co (5%; 2 molecules; 0.17 eV in the final-state part alone). In tests on Al, Cu or Ru, a line moved by 0.02 eV on average and 0.07 at most with the holes twice as far apart, at the same coverage (6 holes, in PBEsol); by 0.01 eV on average and 0.02 at most with a finer k-mesh (6 holes, in PBEsol); by 0.04 eV on average and 0.14 at most with a cutoff of 600 eV and exact projectors (6 holes, in r²SCAN). At the top of a tall species the holes' distance moved one by 0.11 eV. No thicker slab of a metal was tested. No shift of a surface species from a free molecule was checked against measurements, and such a one also has the error of the face's vacuum level. The lines are for this coverage, and include the field of the species in the other cells. In three PBEsol tests outside metals, a quarter of the coverage moved a line by 0.14 to 0.37 eV, or 14 to 27% of the species' change to the vacuum level. A line also depends on its structure: bonds 0.02 Å shorter moved one molecule's Hf 4f by 0.22 eV.", "substrate": {"about": "Its own lines are of a hole in a supercell of 36 atoms of the bulk crystal, at the slab's calculated lattice. The scales' crystals have lattices of their own, so even a pure metal's line can differ a little from the one that sets its scale.", "binding_energy_eV": {"Co 2p3/2": {"r²SCAN": 778.42, "RPBE": 778.29, "PBEsol": 778.35}}, "clean_face's_work_function_eV": {"r²SCAN": 5.01, "RPBE": 4.78, "PBEsol": 5.1}, "work_function_with_the_species_in_r²SCAN_eV": 2.88}, "lines": [{"line": "Hf 4f7/2", "atom": "Hf1", "which_is": "Hf in HfCp2Cl2, bonded to 10 C and 2 Cl, and to 2 Co of the surface", "atoms_like_it_with_itself": 1, "bond_lengths_ang": {"C": "2.49 to 2.55", "Cl": [2.65, 2.68], "surface Co": [3.04, 3.07]}, "height_over_the_clean_face's_outermost_heavy_atom_ang": 2.9, "binding_energy_eV": {"r²SCAN": 16.47, "RPBE": 16.3, "PBEsol": 16.18}, "shifts": [{"from": "free HfCp2Cl2's Hf bonded to 2 Cl and 10 C", "eV": {"r²SCAN": -0.73, "RPBE": -0.86, "PBEsol": -0.66}, "initial-state_part_in_r²SCAN_eV": 1.76, "final-state_part_in_r²SCAN_eV": -2.49}], "in_r²SCAN": {"bader_charge_without_and_with_the_hole_e": [2.01, 1.65], "species'_gain_of_bader_electrons_with_the_hole": 1.06, "moment_without_and_with_the_hole_muB": [-0.09, -0.13], "correction_for_the_hole's_images_already_included_eV": -0.01}}, {"line": "Cl 2p3/2", "atom": "Cl2", "which_is": "Cl in HfCp2Cl2, bonded to Hf, and to 3 Co of the surface", "atoms_like_it_with_itself": 2, "bond_lengths_ang": {"Hf": [2.65], "surface Co": [2.4, 2.47, 2.56]}, "height_over_the_clean_face's_outermost_heavy_atom_ang": 2.1, "binding_energy_eV": {"r²SCAN": 199.47, "RPBE": 199.44, "PBEsol": 199.44}, "shifts": [{"from": "free HfCp2Cl2's Cl bonded to Hf", "eV": {"r²SCAN": 0.29, "RPBE": 0.08, "PBEsol": 0.27}, "initial-state_part_in_r²SCAN_eV": 2.9, "final-state_part_in_r²SCAN_eV": -2.61}], "in_r²SCAN": {"bader_charge_without_and_with_the_hole_e": [-0.66, -0.12], "species'_gain_of_bader_electrons_with_the_hole": 0.6, "correction_for_the_hole's_images_already_included_eV": -0.01}}, {"line": "C 1s", "atom": "C3", "which_is": "C in HfCp2Cl2, bonded to H, 2 C and Hf", "atoms_like_it_with_itself": 10, "bond_lengths_ang": {"H": [1.08], "C": [1.41, 1.42], "Hf": [2.54]}, "height_over_the_clean_face's_outermost_heavy_atom_ang": 4.0, "doubt": "With a hole in every cell the work function is under 2 eV, so the species probably draws too many electrons. In one such test, putting the holes twice as far apart cut those by 30%, and the line by 0.11 eV. The hole draws much of an electron from the slab, although it lies over 4 Å above the surface. That state may be weak in a spectrum, whose main line would then lie higher.", "binding_energy_eV": {"r²SCAN": 285.11, "RPBE": 285.04, "PBEsol": 285.08}, "shifts": [{"from": "free HfCp2Cl2's C bonded to H, 2 C and Hf", "eV": {"r²SCAN": -0.41, "RPBE": -0.61, "PBEsol": -0.43}, "initial-state_part_in_r²SCAN_eV": 1.52, "final-state_part_in_r²SCAN_eV": -1.93}], "in_r²SCAN": {"bader_charge_without_and_with_the_hole_e": [-0.16, -1.31], "species'_gain_of_bader_electrons_with_the_hole": 0.81, "range_of_the_like_atoms'_initial-state_shifts_from_this_one_eV": [-0.2, 0.17], "correction_for_the_hole's_images_already_included_eV": -0.03}}, {"line": "Co 2p3/2", "atom": "Co4", "which_is": "surface Co bonded to 9 Co, and to Cl and Hf of the species", "atoms_like_it_with_itself": 2, "bond_lengths_ang": {"Co": "2.42 to 2.54", "species Cl": [2.42], "species Hf": [3.04]}, "height_over_the_clean_face's_outermost_heavy_atom_ang": 0.1, "doubt": "The atom has a moment, so its measured line is split by the hole's spin, and this is only about the mean of those parts.", "binding_energy_eV": {"r²SCAN": 778.29, "RPBE": 778.1, "PBEsol": 778.13}, "shifts": [{"from": "the substrate's own line", "eV": {"r²SCAN": -0.13, "RPBE": -0.2, "PBEsol": -0.22}, "initial-state_part_in_r²SCAN_eV": -0.16, "final-state_part_in_r²SCAN_eV": 0.03}], "in_r²SCAN": {"bader_charge_without_and_with_the_hole_e": [-0.05, -0.13], "moment_without_and_with_the_hole_muB": [1.79, 0.43], "correction_for_the_hole's_images_already_included_eV": 0.0}}, {"line": "Co 2p3/2", "atom": "Co5", "which_is": "surface Co bonded to 9 Co, and to Cl of the species", "atoms_like_it_with_itself": 4, "bond_lengths_ang": {"Co": "2.42 to 2.54", "species Cl": [2.46]}, "height_over_the_clean_face's_outermost_heavy_atom_ang": 0.1, "doubt": "The atom has a moment, so its measured line is split by the hole's spin, and this is only about the mean of those parts.", "binding_energy_eV": {"r²SCAN": 778.29, "RPBE": 778.08, "PBEsol": 778.12}, "shifts": [{"from": "the substrate's own line", "eV": {"r²SCAN": -0.13, "RPBE": -0.21, "PBEsol": -0.23}, "initial-state_part_in_r²SCAN_eV": -0.17, "final-state_part_in_r²SCAN_eV": 0.04}], "in_r²SCAN": {"bader_charge_without_and_with_the_hole_e": [0.07, -0.03], "moment_without_and_with_the_hole_muB": [1.85, 0.51], "correction_for_the_hole's_images_already_included_eV": 0.0}}], "agreement_of_the_functionals": {"shifts_whose_sign_they_agree_on": 4, "shifts_whose_sign_they_disagree_on": 0, "other_shifts_within_0.1_eV_of_zero_in_one_or_more": 1, "their_mean_span": "0.16 eV, or 47% of the shifts' mean size"}, "clean_face's_top_atoms'_binding_energies_in_r²SCAN_eV": ["Co bonded to 9 Co, 0.0 Å deep: 778.28", "Co bonded to 12 Co, 1.9 Å deep: 778.47"], "structure": {"about": "In Å, with z along the outward normal. The atoms with lines are numbered, and the rest of the species and the slab's nearest atoms follow.", "cell_ang": [[9.853, 0.0, 0.0], [-4.927, 8.533, 0.0], [0.0, 0.0, 22.0]], "atoms": ["Hf1 0.00 0.00 0.00", "Cl2 1.83 -1.72 -0.83", "C3 2.21 0.59 1.10", "Co4 -0.57 1.02 -2.81", "Co5 -3.11 1.02 -2.86", "C 2.04 1.53 0.05", "C 0.93 2.33 0.36", "C 0.38 1.88 1.59", "C 1.20 0.82 2.06", "H 2.99 -0.16 1.16", "H 2.70 1.64 -0.81", "H 0.55 3.14 -0.25", "H -0.48 2.29 2.08", "H 1.08 0.28 2.98", "C -0.98 -2.32 0.34", "C -0.40 -1.90 1.56", "C -1.19 -0.83 2.06", "C -2.20 -0.55 1.12", "C -2.08 -1.48 0.06", "H -0.63 -3.13 -0.29", "H 0.46 -2.34 2.04", "H -1.04 -0.30 2.99", "H -2.95 0.22 1.20", "H -2.74 -1.56 -0.79", "Cl -1.85 1.72 -0.88", "Co 1.85 1.09 -2.92", "Co -1.84 -1.11 -2.92", "Co 0.62 -1.08 -2.80", "Co -3.07 -0.36 -4.85", "Co -1.85 1.76 -4.80", "Co -5.54 1.04 -2.97", "Co -4.30 1.75 -4.86", "Co -4.32 -1.09 -2.97", "Co -0.61 -0.37 -4.82", "Co 0.60 1.75 -4.85", "Co 3.10 -1.09 -2.86", "Co -4.32 3.18 -2.95", "Co -1.83 3.21 -2.88", "Co 0.63 3.20 -2.97", "Co 1.84 -3.23 -2.91", "Co 4.29 5.29 -2.97", "Co 3.09 3.18 -2.96", "Co 1.84 5.31 -2.96", "Co 1.85 -0.38 -4.80", "Co -5.56 -0.38 -4.87", "Co -3.07 3.90 -4.85", "Co -0.63 3.89 -4.87"]}, "run_times": ["the ground state of a slab in VASP, in PBEsol and then RPBE and then r²SCAN (87 atoms): 7,020 s on 16 vCPUs (AMD EPYC).", "a core hole of a slab in VASP, in PBEsol and then RPBE and then r²SCAN, 5 runs (87 atoms): 5,820 to 10,137 s each on 16 vCPUs (AMD EPYC, Intel Xeon)."]}